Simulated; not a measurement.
{"material": "amorphous SiO₂/largely crystalline HfO₂ with an oxide layer of 75% U and 25% B", "family": "dipole layers between amorphous silica and largely crystalline hafnia", "design": {"dopant": "U", "codopant": "B", "share": 25}, "added_cations_1e14_per_cm2": {"B": 1.81, "U": 5.44}, "method": "Learned potentials made this structure. NEP89 quenched the two films, and PET-MAD relaxed them, and then, with every mass set to 25 u, melted the middle of the stack at 5000 K, held it at 3200 K for 4.5 ps, cooled it to 1400 K in 9 ps and then to 100 K, and relaxed it. r²SCAN at 500 eV (PAW, Γ point, dipole correction) then relaxed it for up to 12 steps, towards 0.12 eV/Å. Atoms tagged 0 stayed where the potentials put them, and those tagged 2 moved as one body. The undoped stacks' and crystalline oxides' values were calculated beforehand in the DFT code, with the same PAW files. A threshold shift is the vacuum step of a blank, which is the same stack with a layer of HfO₂, less this stack's.", "check_against_measurements": "This method missed its check: for six elements, differences between mean shifts were 0.32 V off, where 0.25 was allowed and predicting no change gives 0.44. That supports a large change's direction, and not its size. The other quantities are unchecked. No measured shift was compared for B. No measured shift was compared for U.", "limits": "There is no silicon channel, gate metal or fixed charge, and the layer was put at the interface by hand. The potentials have no explicit long-range electrostatics. PET-MAD's energies favour large dipoles more than r²SCAN's do, so it probably exaggerates differences between layers. The slab's free faces can set its gap. The melt's height is fixed by an assumed volume for each oxide, which the added thickness mostly repeats.", "note": "This is one small glass. Its step scatters from glass to glass by 0.6 to 1.2 V, depending on the layer, so only the mean of many is a prediction. A state's shares are as the DFT code divides it among the atoms, and another division would give other shares.", "zero_of_the_shifts": "The blank only adds HfO₂ to HfO₂, which should shift nothing, yet its vacuum step lies 0.26 ± 0.05 V from that of the stack with no layer, for an unknown cause. So the zero of these shifts is unsure by about that much, and those from the blank were mostly more negative than the measured ones.", "threshold_shift_of_all_cells_V": {"mean": -0.336, "standard_error": 0.064, "cells": 117, "mean_from_the_stack_with_no_layer": -0.076}, "left_out_of_the_mean_because": "the gap was under 0.2 eV", "r2SCAN": {"vacuum_step_hafnia_less_silica_eV": -1.171, "slab_gap_eV": 0.019, "highest_filled_state_shares": {"O": 0.09, "Si": 0.0, "Hf": 0.0, "U": 0.91, "B": 0.0}, "lowest_empty_state_shares": {"O": 0.08, "Si": 0.0, "Hf": 0.01, "U": 0.91, "B": 0.0}, "threshold_shift_V": -0.69, "largest_force_left_eV_per_angstrom": 0.515, "dopants": {"B": {"effective_coordination_number": 2.93, "oxygen_bond_angstrom": 1.369, "share_of_its_oxygens_on_Si": 0.33, "share_of_its_oxygens_on_Hf": 0.33}, "U": {"effective_coordination_number": 4.42, "oxygen_bond_angstrom": 2.029, "share_of_its_oxygens_on_Si": 0.24, "share_of_its_oxygens_on_Hf": 0.48}}, "Si_O_Si_bridges": 42, "oxygens_on_one_Si": 12, "O_O_bonds": 1}, "structure_from_the_learned_potentials": {"cell_angstrom": [10.5, 10.5, 30.0], "elements": "O O O O Si O Si O O O O O Si O O Si Si Si O Si Si O O O Si O Si O O Si O O O Si O O O O O Si Si O O Si O O O O O Si Si O O O O O O Si Si O Si O O O Si Si O O Si O O Si O Hf Hf O O O O O O O O O O O O Hf O O Hf Hf O O O Hf Hf O O Hf O Hf Hf O Hf Hf Hf Hf O O Hf O Hf O O O O O O O O O O Hf O O O O Hf Hf Hf Hf O O O O Hf O Hf O O Hf O O O U O U O O O O U U O O O O B B U O O O O O O O U O O O O", "tags": "01001111001000010100011011110001001000001110110010001011111100011010110121211222221112211222122211121112112111222212111121112122211212222221211111111111111111111111111111111", "positions_angstrom": [[7.958, 3.794, 7.628], [6.146, 8.574, 10.102], [5.118, 6.359, 5.328], [9.864, 5.05, 6.078], [2.91, 9.656, 9.567], [0.907, 2.85, 9.83], [4.364, 4.417, 10.108], [5.911, 9.257, 12.838], [9.252, 0.925, 7.78], [0.346, 1.408, 5.647], [10.428, 2.893, 18.958], [6.62, 9.999, 7.642], [1.799, 3.466, 8.591], [5.679, 4.941, 7.417], [5.818, 0.955, 5.469], [0.601, 7.137, 11.81], [1.825, 1.175, 6.324], [6.066, 8.106, 11.688], [1.164, 7.209, 6.535], [4.845, 2.131, 6.02], [5.746, 4.946, 5.784], [5.93, 3.885, 9.643], [7.9, 1.845, 10.536], [1.703, 10.051, 6.33], [0.881, 1.371, 10.543], [4.788, 7.12, 11.92], [8.324, 6.135, 11.66], [7.696, 2.689, 16.487], [5.318, 7.782, 7.658], [0.31, 5.913, 7.109], [3.46, 8.271, 5.983], [7.701, 4.643, 11.839], [8.858, 8.914, 8.809], [5.643, 9.071, 8.591], [3.084, 8.527, 10.706], [2.117, 8.838, 8.408], [7.311, 4.863, 5.32], [4.976, 3.59, 5.268], [1.847, 2.175, 7.612], [2.095, 8.552, 6.81], [9.417, 7.5, 9.364], [0.791, 8.292, 12.932], [0.975, 0.268, 14.261], [9.296, 1.217, 6.15], [9.858, 6.163, 12.251], [3.298, 3.645, 9.176], [4.357, 10.012, 8.909], [9.771, 6.56, 8.135], [8.355, 6.531, 10.094], [6.4, 3.652, 8.101], [5.002, 7.804, 6.058], [8.697, 2.614, 5.574], [0.162, 7.768, 10.379], [8.28, 0.032, 5.601], [10.237, 0.346, 10.057], [8.982, 4.5, 15.285], [3.919, 5.972, 9.869], [8.979, 0.046, 9.11], [5.157, 8.948, 14.245], [2.05, 6.382, 11.687], [6.719, 10.214, 6.005], [3.318, 1.574, 5.746], [5.481, 2.404, 7.53], [0.304, 6.391, 15.536], [0.53, 1.721, 13.722], [8.514, 4.124, 6.132], [2.24, 0.495, 10.205], [6.064, 8.851, 5.38], [8.367, 3.024, 15.035], [4.58, 4.041, 11.647], [1.253, 4.799, 7.842], [3.442, 6.986, 11.05], [6.367, 2.429, 22.908], [6.265, 9.349, 17.515], [7.831, 2.427, 24.301], [10.131, 4.141, 21.204], [10.284, 7.79, 21.104], [1.114, 5.93, 22.912], [1.114, 9.434, 22.908], [1.116, 2.433, 22.918], [9.089, 9.443, 22.71], [3.878, 7.683, 24.667], [7.63, 0.546, 9.962], [2.731, 6.847, 14.609], [6.518, 9.538, 19.731], [6.684, 4.175, 24.73], [3.841, 9.444, 22.712], [2.983, 0.601, 17.608], [9.4, 9.706, 19.546], [3.876, 4.181, 24.678], [5.254, 7.678, 23.202], [7.836, 5.926, 24.3], [9.635, 2.11, 14.447], [1.439, 7.682, 24.72], [9.092, 2.43, 22.719], [5.248, 0.68, 23.2], [6.796, 1.935, 18.064], [5.185, 7.613, 21.151], [7.826, 7.097, 20.352], [10.498, 0.682, 23.203], [2.696, 10.3, 19.566], [2.81, 7.509, 18.061], [8.056, 8.948, 20.791], [6.689, 7.677, 24.726], [0.972, 9.343, 20.246], [1.515, 3.944, 18.717], [7.836, 9.431, 24.297], [4.457, 9.328, 20.392], [2.594, 9.128, 16.616], [7.814, 1.758, 19.733], [2.586, 5.93, 24.297], [6.363, 9.429, 22.912], [2.585, 2.431, 24.306], [9.124, 4.181, 24.674], [1.08, 5.739, 19.918], [1.432, 0.68, 24.729], [6.675, 5.967, 17.865], [0.132, 0.685, 21.094], [1.048, 3.598, 16.67], [5.105, 4.32, 21.132], [9.123, 0.679, 24.675], [4.534, 8.595, 18.442], [4.87, 0.784, 21.022], [9.555, 5.887, 20.384], [6.681, 0.68, 24.726], [1.913, 5.702, 17.602], [3.874, 0.682, 24.674], [1.435, 4.184, 24.732], [0.001, 7.682, 23.198], [9.489, 2.305, 20.546], [2.861, 5.915, 20.873], [0.0, 4.179, 23.206], [3.979, 6.671, 16.568], [9.091, 5.932, 22.714], [9.128, 7.684, 24.668], [3.843, 5.927, 22.714], [2.585, 9.434, 24.296], [3.841, 2.434, 22.72], [5.248, 4.176, 23.205], [5.073, 7.339, 14.556], [6.365, 5.925, 22.915], [4.163, 2.597, 20.345], [3.021, 1.484, 15.818], [3.583, 9.407, 14.023], [10.292, 8.884, 15.726], [1.687, 5.071, 15.573], [5.132, 0.658, 17.84], [8.616, 6.224, 16.508], [9.458, 5.81, 18.183], [2.593, 3.889, 20.583], [7.216, 2.872, 13.905], [5.796, 9.544, 15.598], [6.116, 5.442, 19.627], [6.548, 2.948, 11.88], [1.723, 2.763, 14.183], [4.016, 5.985, 19.25], [7.367, 7.296, 12.228], [7.78, 0.223, 17.414], [4.004, 6.921, 15.259], [2.742, 2.602, 15.142], [9.733, 9.714, 17.455], [7.778, 6.892, 15.105], [3.338, 3.835, 15.401], [2.927, 2.367, 18.638], [0.574, 1.69, 12.11], [7.833, 4.592, 20.061], [5.566, 1.462, 11.908], [0.764, 0.447, 17.58], [1.701, 8.92, 14.677], [5.508, 3.288, 18.923], [8.151, 8.277, 17.454], [2.601, 7.942, 20.397], [0.859, 8.404, 18.45]]}, "structure_after_r2SCAN": {"cell_angstrom": [10.5, 10.5, 30.0], "elements": "O O O O Si O Si O O O O O Si O O Si Si Si O Si Si O O O Si O Si O O Si O O O Si O O O O O Si Si O O Si O O O O O Si Si O O O O O O Si Si O Si O O O Si Si O O Si O O Si O Hf Hf O O O O O O O O O O O O Hf O O Hf Hf O O O Hf Hf O O Hf O Hf Hf O Hf Hf Hf Hf O O Hf O Hf O O O O O O O O O O Hf O O O O Hf Hf Hf Hf O O O O Hf O Hf O O Hf O O O U O U O O O O U U O O O O B B U O O O O O O O U O O O O", "tags": "01001111001000010100011011110001001000001110110010001011111100011010110121211222221112211222122211121112112111222212111121112122211212222221211111111111111111111111111111111", "positions_angstrom": [[7.958, 3.794, 7.628], [6.171, 8.566, 10.067], [5.118, 6.359, 5.328], [9.864, 5.05, 6.078], [2.918, 9.642, 9.566], [0.925, 2.839, 9.848], [4.372, 4.403, 10.104], [5.914, 9.366, 12.698], [9.252, 0.925, 7.78], [0.346, 1.408, 5.647], [10.719, 3.195, 18.867], [6.62, 9.999, 7.642], [1.799, 3.466, 8.591], [5.679, 4.941, 7.417], [5.818, 0.955, 5.469], [0.627, 7.167, 11.785], [1.825, 1.175, 6.324], [6.083, 8.133, 11.657], [1.164, 7.209, 6.535], [4.845, 2.131, 6.02], [5.746, 4.946, 5.784], [5.931, 3.887, 9.638], [7.835, 1.857, 10.553], [1.703, 10.051, 6.33], [0.907, 1.35, 10.555], [4.826, 7.118, 11.899], [8.343, 6.193, 11.648], [8.002, 2.978, 16.425], [5.318, 7.782, 7.658], [0.31, 5.913, 7.109], [3.46, 8.271, 5.983], [7.711, 4.706, 11.774], [8.858, 8.914, 8.809], [5.643, 9.071, 8.591], [3.102, 8.511, 10.694], [2.117, 8.838, 8.408], [7.311, 4.863, 5.32], [4.976, 3.59, 5.268], [1.847, 2.175, 7.612], [2.095, 8.552, 6.81], [9.434, 7.509, 9.356], [0.828, 8.363, 12.845], [0.918, 0.195, 14.454], [9.296, 1.217, 6.15], [9.878, 6.201, 12.223], [3.301, 3.637, 9.171], [4.357, 10.012, 8.909], [9.771, 6.56, 8.135], [8.356, 6.57, 10.082], [6.4, 3.652, 8.101], [5.002, 7.804, 6.058], [8.697, 2.614, 5.574], [0.207, 7.76, 10.332], [8.28, 0.032, 5.601], [10.226, 0.369, 10.063], [9.311, 4.715, 15.124], [3.925, 5.955, 9.874], [8.98, 0.046, 9.113], [5.2, 9.094, 14.137], [2.073, 6.384, 11.707], [6.719, 10.214, 6.005], [3.318, 1.574, 5.746], [5.481, 2.404, 7.53], [0.654, 6.547, 15.181], [0.677, 1.629, 13.762], [8.514, 4.124, 6.132], [2.252, 0.484, 10.174], [6.064, 8.851, 5.38], [8.645, 3.251, 14.963], [4.608, 4.015, 11.642], [1.253, 4.799, 7.842], [3.467, 6.979, 11.055], [6.595, 2.696, 22.787], [6.342, 9.608, 17.346], [8.06, 2.694, 24.18], [10.514, 4.474, 21.073], [10.542, 7.993, 20.997], [1.342, 6.197, 22.79], [1.342, 9.701, 22.787], [1.345, 2.7, 22.796], [9.318, 9.71, 22.589], [4.106, 7.95, 24.546], [7.618, 0.559, 9.954], [3.13, 6.73, 14.725], [6.631, 9.649, 19.556], [6.912, 4.442, 24.609], [4.069, 9.711, 22.59], [3.219, 0.615, 17.643], [9.512, 9.872, 19.474], [4.104, 4.448, 24.556], [5.482, 7.945, 23.08], [8.064, 6.193, 24.178], [9.824, 2.246, 14.405], [1.667, 7.949, 24.599], [9.32, 2.697, 22.597], [5.476, 0.947, 23.079], [7.053, 2.16, 17.925], [5.375, 7.871, 21.042], [8.102, 7.265, 20.152], [10.726, 0.95, 23.082], [2.815, 10.675, 19.715], [2.932, 7.627, 18.024], [8.152, 9.122, 20.669], [6.917, 7.944, 24.605], [1.116, 9.644, 20.155], [1.848, 4.129, 18.534], [8.065, 9.698, 24.176], [4.587, 9.601, 20.339], [2.53, 9.188, 16.504], [8.078, 1.919, 19.574], [2.814, 6.197, 24.176], [6.592, 9.696, 22.79], [2.813, 2.698, 24.184], [9.352, 4.448, 24.553], [1.488, 6.047, 19.58], [1.66, 0.947, 24.608], [7.054, 5.95, 17.652], [0.257, 0.988, 20.973], [1.214, 3.711, 16.515], [5.354, 4.594, 21.003], [9.351, 0.946, 24.554], [4.371, 9.24, 18.277], [5.146, 1.034, 20.919], [9.919, 6.145, 20.152], [6.909, 0.947, 24.605], [2.356, 5.786, 17.24], [4.102, 0.95, 24.552], [1.664, 4.451, 24.611], [0.229, 7.95, 23.077], [9.672, 2.66, 20.412], [3.228, 6.176, 20.722], [0.228, 4.446, 23.085], [4.461, 7.254, 16.64], [9.319, 6.199, 22.593], [9.356, 7.951, 24.546], [4.072, 6.194, 22.593], [2.813, 9.701, 24.174], [4.069, 2.702, 22.598], [5.476, 4.443, 23.084], [5.35, 7.489, 14.466], [6.593, 6.192, 22.794], [4.409, 2.832, 20.216], [3.183, 1.474, 15.86], [3.589, 9.379, 13.951], [10.212, 8.687, 15.801], [1.893, 5.06, 15.312], [5.374, 0.965, 17.733], [8.964, 6.559, 16.309], [9.826, 6.125, 17.959], [2.886, 4.167, 20.411], [7.442, 3.079, 13.874], [5.836, 9.814, 15.438], [6.489, 5.596, 19.455], [6.603, 3.016, 11.94], [1.94, 2.62, 14.12], [4.325, 6.313, 19.09], [7.393, 7.354, 12.219], [7.908, 0.42, 17.224], [4.374, 7.093, 15.318], [2.93, 2.547, 15.114], [9.868, 9.881, 17.371], [8.009, 7.076, 14.925], [3.536, 3.794, 15.277], [3.195, 2.52, 18.531], [0.693, 1.561, 12.145], [8.26, 4.712, 19.914], [5.65, 1.549, 12.185], [0.903, 0.586, 17.717], [1.715, 8.768, 14.673], [5.788, 3.537, 18.829], [8.201, 8.49, 17.375], [2.816, 8.205, 20.294], [1.006, 8.592, 18.418]]}, "run_times": ["melt and quench of 2 cells with the learned potential PET-MAD, 64 runs (173 atoms): 2,401 to 6,276 s each on 4 vCPUs (AMD EPYC, Intel Xeon).", "r²SCAN relaxation, 126 runs (173 atoms): 574 to 7,458 s each on 16 vCPUs (AMD EPYC, Intel Xeon).", "HSE06 single point, 4 runs (173 atoms): 693 to 2,666 s each on 16 vCPUs (AMD EPYC, Intel Xeon)."]}